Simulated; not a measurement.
{"formula": "Ba6Ag5In", "space_group": "Immm", "property": "electric field gradients and quadrupole couplings", "method": {"name": "r²SCAN", "program": "dft", "known_error": "In our tests on 74 crystals, 83 quadrupole couplings of various elements lay typically 10% from the measured ones, and within 25% four times in five, though small ones can be far off."}, "notes": ["The gradients are for atoms at rest. Vzz is the tensor's principal value of largest size. A coupling is the size of eQVzz/h, for the isotope's tabulated quadrupole moment Q (Stone, IAEA, INDC(NDS)-0833, 2021). A site's number counts its element's sites in the structure's order.", "Spin–orbit coupling is left out, which can move the gradients at and beside In. In our tests it moved some heavy elements' by next to nothing, and Bi's in Bi₂Se₃ by over half."], "caution": "Some of these results are doubtful; see the notes after them.", "structure": {"cell": {"a": 5.794, "b": 8.29, "c": 17.437}, "sites": [["Ba", "4g", 0, 0.2436, 0], ["Ba", "8l", 0, 0.2509, 0.332], ["Ag", "2b", 0, 0.5, 0.5], ["Ag", "4i", 0, 0, 0.1672], ["Ag", "4j", 0.5, 0, 0.34], ["In", "2c", 0.5, 0.5, 0]], "relaxed_in": "r²SCAN", "starting_structure": "a calculated one from the Alexandria database"}, "values": {"sites": {"Ba1": {"Vzz_1e21_V_per_m2": -3.19, "asymmetry": 0.71, "isotope": "137Ba", "quadrupole_coupling_size_MHz": 18.2, "highest_NQR_line_MHz": 9.83}, "Ba2": {"Vzz_1e21_V_per_m2": -3.21, "asymmetry": 0.16, "isotope": "137Ba", "quadrupole_coupling_size_MHz": 18.3, "highest_NQR_line_MHz": 9.2}, "Ag1": {"Vzz_1e21_V_per_m2": 2.94, "asymmetry": 0.71}, "Ag2": {"Vzz_1e21_V_per_m2": -0.91, "asymmetry": 0.42}, "Ag3": {"Vzz_1e21_V_per_m2": 1.63, "asymmetry": 0.34}, "In": {"Vzz_1e21_V_per_m2": 2.17, "asymmetry": 0.14, "Vzz_axis": "along a", "isotope": "115In", "quadrupole_coupling_size_MHz": 40.5, "highest_NQR_line_MHz": 6.73}}}, "ground_state": {"method": "r²SCAN", "program": "dft", "energy_above_hull_meV_per_atom": 43, "magnetic_order": "none"}, "notes_on_the_results": {"notes": ["At In, a coarser mesh of k-points changes the gradient by 7%.", "By Löwdin's projections, In's p orbital along the axis of Vzz holds 0.74 electrons, and the two across it 0.77 each on average. These counts move charge from anions to cations, so they compare only between sites with like neighbours, and to about 0.03 electron. In our tests an imbalance of under 0.2 electron followed the gradient poorly.", "At Ba1, Ba2, Ag1, Ag2 and Ag3, a coarser mesh of k-points may change the gradient by up to a quarter, or by 0.04 × 10²¹ V/m² where it is small."]}, "run_times": {"this_property": ["r²SCAN single point with electric field gradients (12 atoms, 480 k-points): 25 s on 16 vCPUs (Intel Xeon).", "r²SCAN single point with electric field gradients (12 atoms, 192 k-points): 55 s on 4 vCPUs (Intel Xeon).", "r²SCAN single point (12 atoms, 192 k-points): 85 s on 4 vCPUs (Intel Xeon).", "Together these used 16 vCPU-minutes."]}}